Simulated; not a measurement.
{"formula": "CoGeF6", "space_group": "R-3", "property": "infrared spectrum", "method": {"name": "r²SCAN+U (U = 2.3 eV on Co), from the harmonic vibrations at Γ and the Born charges, with those charges from Berry phases, and with the electronic permittivity in HSE06", "program": "dft", "known_error": "In our tests of r²SCAN on 200 measured infrared and Raman lines of 41 crystals, half of the frequencies were within 1.6% and nine in ten within 7%, soft ones worst, but no intensity was compared with a measurement; none of those tests was on a magnet."}, "notes": ["In our tests HSE06's electronic permittivity was 5% below the measured one in MnO, and 7 to 25% below PBEsol+U's in four oxides.", "By symmetry, the optical modes are 3Ag + 3Eg, seen in Raman spectra alone; and 4Au + 4Eu, seen in infrared spectra alone.", "Only a few kinds of bond are examined in naming a mode's motion, so it may also stretch others.", "The lines are at their harmonic, transverse frequencies. Stability away from Γ wasn't calculated. Intensities are areas, averaged over directions and for a mole of the formula as it's written. A relative one has the largest as 100, and is null where symmetry forbids the line. Brackets give the direction of the field that is absorbed. Only the main shares of the kinetic energy are given.", "The remaining notes are on the crystal's structure and ground state.", "In our tests on five chlorides and bromides, the gap in r²SCAN with a U was up to 1.5 eV too narrow. We have tested no fluoride, whose gap may be several eV too narrow.", "r²SCAN+U can choose the wrong magnetic order, or give one to a crystal that really has none."], "values": {"infrared_active_lines": 8, "strongest_line_cm-1": 598, "its_intensity_km_per_mol": 746, "total_intensity_km_per_mol": 2054, "highest_polar_longitudinal_frequency_cm-1": 691, "lines": [{"frequency_cm-1": 137, "symmetry": "Eg", "relative_intensity": null, "raman_active": true, "kinetic_energy": "F 100%", "motion": "turns GeF₆ groups"}, {"frequency_cm-1": 179, "symmetry": "Au (∥ c)", "relative_intensity": 18, "raman_active": false, "kinetic_energy": "Co 52%, F 48%"}, {"frequency_cm-1": 191, "symmetry": "Eu (⊥ c)", "relative_intensity": 11, "raman_active": false, "kinetic_energy": "F 78%, Co 21%", "motion": "bends GeF₆ groups"}, {"frequency_cm-1": 213, "symmetry": "Ag", "relative_intensity": null, "raman_active": true, "kinetic_energy": "F 100%", "motion": "turns GeF₆ groups"}, {"frequency_cm-1": 238, "symmetry": "Eu (⊥ c)", "relative_intensity": 23, "raman_active": false, "kinetic_energy": "F 46%, Co 38%, Ge 17%"}, {"frequency_cm-1": 278, "symmetry": "Au (∥ c)", "relative_intensity": 20, "raman_active": false, "kinetic_energy": "F 84%", "motion": "bends GeF₆ groups"}, {"frequency_cm-1": 324, "symmetry": "Ag", "relative_intensity": null, "raman_active": true, "kinetic_energy": "F 100%", "motion": "bends GeF₆ groups"}, {"frequency_cm-1": 342, "symmetry": "Eg", "relative_intensity": null, "raman_active": true, "kinetic_energy": "F 100%", "motion": "bends GeF₆ groups"}, {"frequency_cm-1": 349, "symmetry": "Au (∥ c)", "relative_intensity": 0, "raman_active": false, "kinetic_energy": "F 43%, Ge 35%, Co 22%", "motion": "bends GeF₆ groups"}, {"frequency_cm-1": 370, "symmetry": "Eu (⊥ c)", "relative_intensity": 44, "raman_active": false, "kinetic_energy": "F 48%, Ge 35%, Co 17%", "motion": "bends GeF₆ groups"}, {"frequency_cm-1": 467, "symmetry": "Eg", "relative_intensity": null, "raman_active": true, "kinetic_energy": "F 100%", "motion": "stretches Ge–F antisymmetrically"}, {"frequency_cm-1": 592, "symmetry": "Au (∥ c)", "relative_intensity": 60, "raman_active": false, "kinetic_energy": "F 78%, Ge 21%", "motion": "stretches Ge–F antisymmetrically"}, {"frequency_cm-1": 598, "symmetry": "Eu (⊥ c)", "relative_intensity": 100, "raman_active": false, "kinetic_energy": "F 81%, Ge 18%", "motion": "stretches Ge–F antisymmetrically"}, {"frequency_cm-1": 656, "symmetry": "Ag", "relative_intensity": null, "raman_active": true, "kinetic_energy": "F 100%", "motion": "stretches Ge–F symmetrically"}]}, "structure": {"cell": {"a": 4.989, "c": 13.224}, "sites": [["Co", "3a", 0, 0, 0], ["Ge", "3b", 0, 0, 0.5], ["F", "18f", 0.0256, 0.386, 0.2452]], "relaxed_in": "r²SCAN+U (U = 2.3 eV on Co)", "starting_structure": "a calculated one, made by putting other elements into a structure from the Materials Project or the Crystallography Open Database and relaxing it with the learned potential PET-OMat"}, "ground_state": {"method": "r²SCAN+U", "program": "dft", "energy_above_hull_meV_per_atom": 0, "magnetic_order": "antiferromagnetic"}, "notes_on_the_results": {"notes": ["The Born charges, as means over directions and each element's atoms, are 2.34 for Co, 3.82 for Ge and −1.03 for F. A line's dipole needn't follow from the mean Born charges, since their principal values run from −1.71 to −0.66 for F."]}, "run_times": {"this_property": ["r²SCAN+U finite-difference Γ-point phonons with their ground state (16 atoms, 49 k-points, spin-polarised): 90 s on 16 vCPUs (AMD EPYC).", "r²SCAN+U single point with Berry-phase polarisation (16 atoms, 5×5×5 k-mesh, spin-polarised): 18 s on 4 vCPUs (AMD EPYC).", "r²SCAN+U single point with Berry-phase polarisation, 8 runs (16 atoms, 5×5×5 k-mesh, spin-polarised): 26 to 36 s each on 16 vCPUs (AMD EPYC), summing to 4.0 min.", "HSE06 single point (16 atoms, 16 k-points, spin-polarised): 34 s on 16 vCPUs (AMD EPYC).", "HSE06 DFPT permittivity and Born charges with their ground state (16 atoms, 16 k-points, further k-points of its own for the field's response, spin-polarised): 86 s on 16 vCPUs (AMD EPYC).", "Together these used 2.0 vCPU-hours."]}}